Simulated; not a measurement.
{"material": "amorphous Sr₀.₆Si₀.₄O₁.₄ on GaN", "family": "amorphous insulators on GaN and silicon carbide", "design": {"channel": "GaN", "host": "Sr", "guest": "Si", "share": 0.4, "nitrogen": 0}, "what": "one periodic stack of amorphous Sr₀.₆Si₀.₄O₁.₄ and GaN(0001), with two interfaces", "formula": "Ga120Sr28H18N120O75Si19", "method": "Quenched from the melt with the learned potential PET-MAD, and partly relaxed in r²SCAN with the channel's inner planes held. The barriers use this stack's line-up, HSE06 edges for the channel, and dielectric-dependent PBE0 edges for the vibrating glass. The channel is two mirrored halves, whose backs are capped with hydrogen and face each other across a gap.", "check_against_measurements": {"summary": "Barriers for holes were compared with 18 photoemission values from three groups, mostly of simple oxides on GaN. A change of insulator within one group's values was 0.63 eV off, against 1.03 eV for predicting no change, but among the metal oxides alone it was hardly better than predicting no change. Barriers for electrons failed the same check (1.6 eV off, no better than no change), and oxynitrides, the interface's own dipole and the other properties are unchecked.", "properties": {"barrier for holes": {"bar": "missed, with an error in a change of 0.63 eV, where 0.5 was allowed and predicting no change gives 1.03", "least_change_taken_as_resolved": "0.65 eV"}}, "failed": {"barrier for electrons": "an error in a change of 1.63 eV, against a bar of 0.50 and 1.60 for predicting no change"}}, "known_limit": "Against 12 measured cases on GaN and SiC, ten of this method's conduction edges were within about 0.8 eV, as often high as low. MgO's was about 3 eV too low, and that of an oxide of Al and Ti 1.5 eV too high. So a change in the barrier for electrons between insulators was no better than predicting none.", "caveats": ["By our own rule, a cell is partly crystallised if its cations' strongest Bragg peak is over half a perfect crystal's. Glassy ones have 0.15 to 0.4 of it, and some lie between.", "The hybrid's gaps of these glasses can miss those of real films by about 2 eV either way. Silica's is 9.9 eV against a measured 8.9 (Afanas'ev and Stesmans, 2000), and MgO's barriers on GaN are 2.3 eV for holes and 0.1 for electrons, against a measured 1.2 and 2.8 (Supardan and colleagues, 2019)."], "quench_ps": 13.8, "partly_crystallised": false, "strongest_bragg_peak_of_the_cations": 0.288, "barriers_ev": {"electrons": 2.38, "holes": 0.827}, "r2scan_gap_at_one_k_point_ev": 1.387, "largest_force_left_ev_angstrom": 0.14, "structure_from_learned_potential": {"lattice_angstrom": [[9.567, 5.524, 0.0], [-9.567, 5.524, 0.0], [0.0, 0.0, 48.854]], "sites_fractional": [["Ga", 0.0048, 0.4968, 0.5741], ["Ga", 0.1699, 0.8342, 0.5713], ["Ga", 0.0012, 0.9978, 0.5739], ["Ga", 0.1701, 0.3343, 0.5735], ["Ga", 0.3344, 0.6687, 0.5727], ["Ga", 0.3359, 0.1667, 0.5755], ["Ga", 0.5001, 0.5013, 0.5754], ["Ga", 0.6697, 0.8331, 0.5739], ["Ga", 0.5053, 0.0006, 0.5741], ["Ga", 0.6724, 0.333, 0.5748], ["Ga", 0.8372, 0.659, 0.5765], ["Ga", 0.8364, 0.166, 0.571], ["N", 0.1688, 0.6677, 0.5602], ["N", 0.3402, 0.0037, 0.5611], ["N", 0.1699, 0.1664, 0.5616], ["N", 0.3362, 0.5012, 0.5604], ["N", 0.5031, 0.8333, 0.5608], ["N", 0.5019, 0.3342, 0.5632], ["N", 0.671, 0.6649, 0.5632], ["N", 0.8365, 0.9969, 0.5603], ["N", 0.6684, 0.1672, 0.5604], ["N", 0.8373, 0.4979, 0.561], ["N", 0.9975, 0.8282, 0.5613], ["N", 0.004, 0.3303, 0.56], ["Ga", 0.1667, 0.6663, 0.5206], ["Ga", 0.335, 0.0013, 0.521], ["Ga", 0.1672, 0.1667, 0.5214], ["Ga", 0.3338, 0.5, 0.5208], ["Ga", 0.5004, 0.8335, 0.521], ["Ga", 0.5001, 0.3334, 0.522], ["Ga", 0.6676, 0.6662, 0.522], ["Ga", 0.8339, 0.9992, 0.5206], ["Ga", 0.6664, 0.1671, 0.5208], ["Ga", 0.8339, 0.5001, 0.5214], ["Ga", 0.9984, 0.8319, 0.5212], ["Ga", 0.001, 0.3335, 0.5205], ["N", 0.0, 0.5, 0.5081], ["N", 0.1667, 0.8333, 0.5081], ["N", 0.0, 0.0, 0.5081], ["N", 0.1667, 0.3333, 0.5081], ["N", 0.3333, 0.6667, 0.5081], ["N", 0.3333, 0.1667, 0.5081], ["N", 0.5, 0.5, 0.5081], ["N", 0.6667, 0.8333, 0.5081], ["N", 0.5, 0.0, 0.5081], ["N", 0.6667, 0.3333, 0.5081], ["N", 0.8333, 0.6667, 0.5081], ["N", 0.8333, 0.1667, 0.5081], ["Ga", 0.0, 0.5, 0.468], ["Ga", 0.1667, 0.8333, 0.468], ["Ga", 0.0, 0.0, 0.468], ["Ga", 0.1667, 0.3333, 0.468], ["Ga", 0.3333, 0.6667, 0.468], ["Ga", 0.3333, 0.1667, 0.468], ["Ga", 0.5, 0.5, 0.468], ["Ga", 0.6667, 0.8333, 0.468], ["Ga", 0.5, 0.0, 0.468], ["Ga", 0.6667, 0.3333, 0.468], ["Ga", 0.8333, 0.6667, 0.468], ["Ga", 0.8333, 0.1667, 0.468], ["N", 0.1667, 0.6667, 0.4549], ["N", 0.3333, 1.0, 0.4549], ["N", 0.1667, 0.1667, 0.4549], ["N", 0.3333, 0.5, 0.4549], ["N", 0.5, 0.8333, 0.4549], ["N", 0.5, 0.3333, 0.4549], ["N", 0.6667, 0.6667, 0.4549], ["N", 0.8333, 1.0, 0.4549], ["N", 0.6667, 0.1667, 0.4549], ["N", 0.8333, 0.5, 0.4549], ["N", 0.0, 0.8333, 0.4549], ["N", 1.0, 0.3333, 0.4549], ["Ga", 0.1667, 0.6667, 0.4148], ["Ga", 0.3333, 1.0, 0.4148], ["Ga", 0.1667, 0.1667, 0.4148], ["Ga", 0.3333, 0.5, 0.4148], ["Ga", 0.5, 0.8333, 0.4148], ["Ga", 0.5, 0.3333, 0.4148], ["Ga", 0.6667, 0.6667, 0.4148], ["Ga", 0.8333, 1.0, 0.4148], ["Ga", 0.6667, 0.1667, 0.4148], ["Ga", 0.8333, 0.5, 0.4148], ["Ga", 0.0, 0.8333, 0.4148], ["Ga", 1.0, 0.3333, 0.4148], ["N", 0.0, 0.5, 0.4017], ["N", 0.1667, 0.8333, 0.4017], ["N", 0.0, 0.0, 0.4017], ["N", 0.1667, 0.3333, 0.4017], ["N", 0.3333, 0.6667, 0.4017], ["N", 0.3333, 0.1667, 0.4017], ["N", 0.5, 0.5, 0.4017], ["N", 0.6667, 0.8333, 0.4017], ["N", 0.5, 0.0, 0.4017], ["N", 0.6667, 0.3333, 0.4017], ["N", 0.8333, 0.6667, 0.4017], ["N", 0.8333, 0.1667, 0.4017], ["Ga", 0.0, 0.5, 0.3617], ["Ga", 0.1667, 0.8333, 0.3617], ["Ga", 0.0, 0.0, 0.3617], ["Ga", 0.1667, 0.3333, 0.3617], ["Ga", 0.3333, 0.6667, 0.3617], ["Ga", 0.3333, 0.1667, 0.3617], ["Ga", 0.5, 0.5, 0.3617], ["Ga", 0.6667, 0.8333, 0.3617], ["Ga", 0.5, 0.0, 0.3617], ["Ga", 0.6667, 0.3333, 0.3617], ["Ga", 0.8333, 0.6667, 0.3617], ["Ga", 0.8333, 0.1667, 0.3617], ["N", 0.1667, 0.6667, 0.3486], ["N", 0.3333, 1.0, 0.3486], ["N", 0.1667, 0.1667, 0.3486], ["N", 0.3333, 0.5, 0.3486], ["N", 0.5, 0.8333, 0.3486], ["N", 0.5, 0.3333, 0.3486], ["N", 0.6667, 0.6667, 0.3486], ["N", 0.8333, 1.0, 0.3486], ["N", 0.6667, 0.1667, 0.3486], ["N", 0.8333, 0.5, 0.3486], ["N", 0.0, 0.8333, 0.3486], ["N", 1.0, 0.3333, 0.3486], ["H", 0.3333, 1.0, 0.3277], ["H", 0.1667, 0.1667, 0.3277], ["H", 0.3333, 0.5, 0.3277], ["H", 0.5, 0.8333, 0.3277], ["H", 0.6667, 0.6667, 0.3277], ["H", 0.6667, 0.1667, 0.3277], ["H", 0.8333, 0.5, 0.3277], ["H", 0.0, 0.8333, 0.3277], ["H", 1.0, 0.3333, 0.3277], ["Ga", 0.9977, 0.5002, 0.9997], ["Ga", 0.1665, 0.834, 0.0], ["Ga", 0.0027, 0.0001, 0.9991], ["Ga", 0.1687, 0.3335, 0.0002], ["Ga", 0.329, 0.662, 0.0003], ["Ga", 0.3366, 0.1658, 0.9998], ["Ga", 0.5005, 0.5055, 0.9971], ["Ga", 0.6682, 0.8302, 0.0024], ["Ga", 0.4975, 0.9967, 0.9997], ["Ga", 0.663, 0.3349, 0.9974], ["Ga", 0.8329, 0.6673, 0.9998], ["Ga", 0.8323, 0.1653, 0.0081], ["N", 0.1639, 0.666, 0.013], ["N", 0.334, 0.9991, 0.0139], ["N", 0.1677, 0.1661, 0.0119], ["N", 0.3319, 0.4991, 0.0136], ["N", 0.4985, 0.8301, 0.0123], ["N", 0.4987, 0.3356, 0.0123], ["N", 0.6673, 0.6645, 0.0141], ["N", 0.8365, 0.0005, 0.0143], ["N", 0.6639, 0.1654, 0.0125], ["N", 0.8323, 0.4995, 0.0121], ["N", 0.0013, 0.8345, 0.0132], ["N", 0.9995, 0.3339, 0.0136], ["Ga", 0.1666, 0.6671, 0.053], ["Ga", 0.333, 0.9999, 0.0533], ["Ga", 0.1671, 0.1664, 0.0526], ["Ga", 0.3345, 0.5003, 0.053], ["Ga", 0.4993, 0.8327, 0.0529], ["Ga", 0.4998, 0.3345, 0.0522], ["Ga", 0.6663, 0.6647, 0.0533], ["Ga", 0.8343, 0.9983, 0.0544], ["Ga", 0.6639, 0.1669, 0.0535], ["Ga", 0.8329, 0.5, 0.0525], ["Ga", 0.0002, 0.8332, 0.0529], ["Ga", 0.0023, 0.3358, 0.054], ["N", 0.0, 0.5, 0.0663], ["N", 0.1667, 0.8333, 0.0663], ["N", 0.0, 0.0, 0.0663], ["N", 0.1667, 0.3333, 0.0663], ["N", 0.3333, 0.6667, 0.0663], ["N", 0.3333, 0.1667, 0.0663], ["N", 0.5, 0.5, 0.0663], ["N", 0.6667, 0.8333, 0.0663], ["N", 0.5, 0.0, 0.0663], ["N", 0.6667, 0.3333, 0.0663], ["N", 0.8333, 0.6667, 0.0663], ["N", 0.8333, 0.1667, 0.0663], ["Ga", 0.0, 0.5, 0.1063], ["Ga", 0.1667, 0.8333, 0.1063], ["Ga", 0.0, 0.0, 0.1063], ["Ga", 0.1667, 0.3333, 0.1063], ["Ga", 0.3333, 0.6667, 0.1063], ["Ga", 0.3333, 0.1667, 0.1063], ["Ga", 0.5, 0.5, 0.1063], ["Ga", 0.6667, 0.8333, 0.1063], ["Ga", 0.5, 0.0, 0.1063], ["Ga", 0.6667, 0.3333, 0.1063], ["Ga", 0.8333, 0.6667, 0.1063], ["Ga", 0.8333, 0.1667, 0.1063], ["N", 0.1667, 0.6667, 0.1194], ["N", 0.3333, 1.0, 0.1194], ["N", 0.1667, 0.1667, 0.1194], ["N", 0.3333, 0.5, 0.1194], ["N", 0.5, 0.8333, 0.1194], ["N", 0.5, 0.3333, 0.1194], ["N", 0.6667, 0.6667, 0.1194], ["N", 0.8333, 1.0, 0.1194], ["N", 0.6667, 0.1667, 0.1194], ["N", 0.8333, 0.5, 0.1194], ["N", 0.0, 0.8333, 0.1194], ["N", 1.0, 0.3333, 0.1194], ["Ga", 0.1667, 0.6667, 0.1595], ["Ga", 0.3333, 1.0, 0.1595], ["Ga", 0.1667, 0.1667, 0.1595], ["Ga", 0.3333, 0.5, 0.1595], ["Ga", 0.5, 0.8333, 0.1595], ["Ga", 0.5, 0.3333, 0.1595], ["Ga", 0.6667, 0.6667, 0.1595], ["Ga", 0.8333, 1.0, 0.1595], ["Ga", 0.6667, 0.1667, 0.1595], ["Ga", 0.8333, 0.5, 0.1595], ["Ga", 0.0, 0.8333, 0.1595], ["Ga", 1.0, 0.3333, 0.1595], ["N", 0.0, 0.5, 0.1726], ["N", 0.1667, 0.8333, 0.1726], ["N", 0.0, 0.0, 0.1726], ["N", 0.1667, 0.3333, 0.1726], ["N", 0.3333, 0.6667, 0.1726], ["N", 0.3333, 0.1667, 0.1726], ["N", 0.5, 0.5, 0.1726], ["N", 0.6667, 0.8333, 0.1726], ["N", 0.5, 0.0, 0.1726], ["N", 0.6667, 0.3333, 0.1726], ["N", 0.8333, 0.6667, 0.1726], ["N", 0.8333, 0.1667, 0.1726], ["Ga", 0.0, 0.5, 0.2126], ["Ga", 0.1667, 0.8333, 0.2126], ["Ga", 0.0, 0.0, 0.2126], ["Ga", 0.1667, 0.3333, 0.2126], ["Ga", 0.3333, 0.6667, 0.2126], ["Ga", 0.3333, 0.1667, 0.2126], ["Ga", 0.5, 0.5, 0.2126], ["Ga", 0.6667, 0.8333, 0.2126], ["Ga", 0.5, 0.0, 0.2126], ["Ga", 0.6667, 0.3333, 0.2126], ["Ga", 0.8333, 0.6667, 0.2126], ["Ga", 0.8333, 0.1667, 0.2126], ["N", 0.1667, 0.6667, 0.2257], ["N", 0.3333, 1.0, 0.2257], ["N", 0.1667, 0.1667, 0.2257], ["N", 0.3333, 0.5, 0.2257], ["N", 0.5, 0.8333, 0.2257], ["N", 0.5, 0.3333, 0.2257], ["N", 0.6667, 0.6667, 0.2257], ["N", 0.8333, 1.0, 0.2257], ["N", 0.6667, 0.1667, 0.2257], ["N", 0.8333, 0.5, 0.2257], ["N", 0.0, 0.8333, 0.2257], ["N", 1.0, 0.3333, 0.2257], ["H", 0.3333, 1.0, 0.2466], ["H", 0.1667, 0.1667, 0.2466], ["H", 0.3333, 0.5, 0.2466], ["H", 0.5, 0.8333, 0.2466], ["H", 0.6667, 0.6667, 0.2466], ["H", 0.6667, 0.1667, 0.2466], ["H", 0.8333, 0.5, 0.2466], ["H", 0.0, 0.8333, 0.2466], ["H", 1.0, 0.3333, 0.2466], ["Sr", 0.3831, 0.7018, 0.8526], ["O", 0.2622, 0.5313, 0.7057], ["O", 0.8729, 0.4647, 0.6535], ["Sr", 0.5523, 0.9297, 0.7789], ["Sr", 0.7405, 0.7645, 0.8755], ["Sr", 0.5433, 0.6272, 0.7332], ["Sr", 0.3215, 0.299, 0.8495], ["O", 0.0215, 0.4847, 0.6099], ["O", 0.5724, 0.2742, 0.847], ["O", 0.9189, 0.1325, 0.7326], ["Sr", 0.8117, 0.3176, 0.931], ["O", 0.1551, 0.4877, 0.9184], ["O", 0.1494, 0.1586, 0.6784], ["O", 0.3543, 0.6773, 0.7507], ["Sr", 0.4555, 0.9893, 0.6606], ["O", 0.4704, 0.9799, 0.962], ["O", 0.7479, 0.7271, 0.8274], ["Sr", 0.1828, 0.2042, 0.7289], ["O", 0.1979, 0.3624, 0.6117], ["O", 0.3254, 0.9822, 0.9182], ["Si", 0.2201, 0.5403, 0.7382], ["Sr", 0.9387, 0.9998, 0.8196], ["O", 0.0278, 0.9921, 0.6114], ["Si", 0.5513, 0.2198, 0.8138], ["O", 0.7242, 0.1775, 0.8669], ["O", 0.5413, 0.0022, 0.6116], ["Si", 0.7468, 0.056, 0.8832], ["Si", 0.8341, 0.8365, 0.9522], ["O", 0.7019, 0.845, 0.9656], ["O", 0.816, 0.8362, 0.9199], ["Si", 0.2597, 0.4637, 0.8959], ["O", 0.1161, 0.9349, 0.7075], ["Sr", 0.2449, 0.0098, 0.7939], ["Si", 0.129, 0.8836, 0.8561], ["O", 0.3265, 0.6529, 0.6107], ["Si", 0.6865, 0.0083, 0.6218], ["O", 0.5924, 0.9136, 0.8849], ["O", 0.2938, 0.6356, 0.9623], ["O", 0.4925, 0.1905, 0.6916], ["O", 0.0065, 0.0031, 0.7677], ["O", 0.4706, 0.5447, 0.8339], ["Sr", 0.8608, 0.5894, 0.8177], ["Sr", 0.5121, 0.7718, 0.9341], ["O", 0.5212, 0.7067, 0.6836], ["O", 0.5274, 0.9871, 0.7092], ["O", 0.5869, 0.5937, 0.7843], ["O", 0.1595, 0.9526, 0.6544], ["Si", 0.874, 0.021, 0.7578], ["O", 0.6605, 0.3306, 0.961], ["O", 0.4797, 0.05, 0.8139], ["O", 0.8153, 0.0737, 0.7833], ["O", 0.0879, 0.5746, 0.7389], ["O", 0.8471, 0.7035, 0.9627], ["Si", 0.3365, 0.9938, 0.951], ["Si", 0.1598, 0.4895, 0.9519], ["O", 0.1529, 0.3911, 0.7526], ["Si", 0.165, 0.99, 0.6217], ["O", 0.4976, 0.5306, 0.9611], ["O", 0.1908, 0.857, 0.9623], ["O", 0.8317, 0.6247, 0.6152], ["Si", 0.0549, 0.6248, 0.7701], ["Sr", 0.9818, 0.3058, 0.6398], ["Sr", 0.0239, 0.0818, 0.9094], ["O", 0.0161, 0.4909, 0.9612], ["O", 0.8515, 0.4498, 0.8576], ["Si", 0.3274, 0.5153, 0.6213], ["O", 0.0616, 0.5332, 0.7955], ["Sr", 0.104, 0.7568, 0.9141], ["O", 0.8245, 0.141, 0.6084], ["Si", 0.5917, 0.6637, 0.8138], ["Si", 0.5284, 0.1289, 0.7201], ["O", 0.31, 0.1368, 0.6146], ["Si", 0.7596, 0.4717, 0.6325], ["Sr", 0.3231, 0.41, 0.7876], ["O", 0.1296, 0.2427, 0.8196], ["O", 0.1516, 0.348, 0.963], ["Sr", 0.7411, 0.9726, 0.6997], ["O", 0.6973, 0.0308, 0.6543], ["O", 0.4157, 0.6002, 0.8978], ["O", 0.6829, 0.2486, 0.731], ["O", 0.5495, 0.7864, 0.8137], ["O", 0.3419, 0.1374, 0.9621], ["O", 0.4718, 0.5158, 0.6135], ["O", 0.0138, 0.8557, 0.8805], ["Sr", 0.7078, 0.7232, 0.6488], ["O", 0.8908, 0.5792, 0.7676], ["O", 0.7463, 0.8728, 0.7456], ["Sr", 0.2698, 0.842, 0.724], ["O", 0.6514, 0.3303, 0.8977], ["O", 0.1961, 0.4643, 0.8661], ["O", 0.3087, 0.5098, 0.655], ["O", 0.1515, 0.7927, 0.7684], ["O", 0.4143, 0.0753, 0.7449], ["O", 0.855, 0.0253, 0.866], ["Sr", 0.4849, 0.3557, 0.9332], ["Sr", 0.8883, 0.3075, 0.7618], ["O", 0.2439, 0.0508, 0.8536], ["O", 0.7023, 0.3067, 0.7991], ["Sr", 0.0068, 0.3582, 0.8349], ["O", 0.6807, 0.3388, 0.6122], ["O", 0.9766, 0.9836, 0.9613], ["O", 0.7224, 0.5836, 0.7202], ["O", 0.0547, 0.8366, 0.8263], ["O", 0.4368, 0.2602, 0.8024], ["O", 0.6444, 0.4753, 0.6531], ["Sr", 0.4391, 0.0326, 0.873], ["Si", 0.7081, 0.3208, 0.8678], ["O", 0.1802, 0.8615, 0.6088], ["Sr", 0.7334, 0.4211, 0.6949], ["Sr", 0.3906, 0.3011, 0.6574], ["Sr", 0.9156, 0.7769, 0.7392], ["O", 0.681, 0.8633, 0.6118], ["O", 0.2171, 0.8051, 0.8663], ["Sr", 0.6121, 0.4012, 0.7609], ["Sr", 0.0995, 0.6705, 0.6399], ["Si", 0.3542, 0.6328, 0.6798], ["O", 0.8194, 0.1218, 0.9124], ["Si", 0.0744, 0.9886, 0.6799], ["O", 0.4017, 0.3808, 0.7434], ["O", 0.257, 0.3168, 0.9011], ["O", 0.295, 0.7376, 0.6733], ["O", 0.9065, 0.9038, 0.6755]]}, "structure_after_r2scan": {"lattice_angstrom": [[9.567, 5.524, 0.0], [-9.567, 5.524, 0.0], [0.0, 0.0, 48.854]], "sites_fractional": [["Ga", 0.0022, 0.4973, 0.5749], ["Ga", 0.1667, 0.8338, 0.5717], ["Ga", 0.9982, 0.9977, 0.5738], ["Ga", 0.1671, 0.3337, 0.5736], ["Ga", 0.3322, 0.6691, 0.5728], ["Ga", 0.3328, 0.166, 0.5759], ["Ga", 0.4961, 0.5011, 0.5758], ["Ga", 0.6669, 0.8336, 0.5741], ["Ga", 0.502, 0.0005, 0.5741], ["Ga", 0.6692, 0.3332, 0.575], ["Ga", 0.8334, 0.6588, 0.5768], ["Ga", 0.8334, 0.166, 0.5716], ["N", 0.1662, 0.6678, 0.5604], ["N", 0.3369, 0.0033, 0.5612], ["N", 0.1677, 0.1664, 0.5616], ["N", 0.3332, 0.5009, 0.5604], ["N", 0.5009, 0.8336, 0.5607], ["N", 0.4986, 0.3341, 0.5633], ["N", 0.6675, 0.6649, 0.5634], ["N", 0.8338, 0.9975, 0.5604], ["N", 0.6661, 0.1677, 0.5605], ["N", 0.8347, 0.4981, 0.5612], ["N", 0.9945, 0.8278, 0.5612], ["N", 0.0011, 0.3306, 0.5604], ["Ga", 0.1663, 0.6663, 0.5208], ["Ga", 0.3346, 0.0013, 0.5212], ["Ga", 0.1671, 0.1669, 0.5215], ["Ga", 0.3335, 0.5, 0.521], ["Ga", 0.5002, 0.8335, 0.521], ["Ga", 0.4996, 0.3334, 0.5222], ["Ga", 0.6672, 0.6662, 0.5222], ["Ga", 0.8336, 0.9994, 0.5208], ["Ga", 0.6663, 0.1673, 0.5209], ["Ga", 0.8338, 0.5002, 0.5216], ["Ga", 0.998, 0.8317, 0.5213], ["Ga", 0.0006, 0.3336, 0.5209], ["N", 0.0, 0.5, 0.5081], ["N", 0.1667, 0.8333, 0.5081], ["N", 0.0, 0.0, 0.5081], ["N", 0.1667, 0.3333, 0.5081], ["N", 0.3333, 0.6667, 0.5081], ["N", 0.3333, 0.1667, 0.5081], ["N", 0.5, 0.5, 0.5081], ["N", 0.6667, 0.8333, 0.5081], ["N", 0.5, 0.0, 0.5081], ["N", 0.6667, 0.3333, 0.5081], ["N", 0.8333, 0.6667, 0.5081], ["N", 0.8333, 0.1667, 0.5081], ["Ga", 0.0, 0.5, 0.468], ["Ga", 0.1667, 0.8333, 0.468], ["Ga", 0.0, 0.0, 0.468], ["Ga", 0.1667, 0.3333, 0.468], ["Ga", 0.3333, 0.6667, 0.468], ["Ga", 0.3333, 0.1667, 0.468], ["Ga", 0.5, 0.5, 0.468], ["Ga", 0.6667, 0.8333, 0.468], ["Ga", 0.5, 0.0, 0.468], ["Ga", 0.6667, 0.3333, 0.468], ["Ga", 0.8333, 0.6667, 0.468], ["Ga", 0.8333, 0.1667, 0.468], ["N", 0.1667, 0.6667, 0.4549], ["N", 0.3333, 1.0, 0.4549], ["N", 0.1667, 0.1667, 0.4549], ["N", 0.3333, 0.5, 0.4549], ["N", 0.5, 0.8333, 0.4549], ["N", 0.5, 0.3333, 0.4549], ["N", 0.6667, 0.6667, 0.4549], ["N", 0.8333, 1.0, 0.4549], ["N", 0.6667, 0.1667, 0.4549], ["N", 0.8333, 0.5, 0.4549], ["N", 0.0, 0.8333, 0.4549], ["N", 1.0, 0.3333, 0.4549], ["Ga", 0.1667, 0.6667, 0.4148], ["Ga", 0.3333, 1.0, 0.4148], ["Ga", 0.1667, 0.1667, 0.4148], ["Ga", 0.3333, 0.5, 0.4148], ["Ga", 0.5, 0.8333, 0.4148], ["Ga", 0.5, 0.3333, 0.4148], ["Ga", 0.6667, 0.6667, 0.4148], ["Ga", 0.8333, 1.0, 0.4148], ["Ga", 0.6667, 0.1667, 0.4148], ["Ga", 0.8333, 0.5, 0.4148], ["Ga", 0.0, 0.8333, 0.4148], ["Ga", 1.0, 0.3333, 0.4148], ["N", 0.0, 0.5, 0.4017], ["N", 0.1667, 0.8333, 0.4017], ["N", 0.0, 0.0, 0.4017], ["N", 0.1667, 0.3333, 0.4017], ["N", 0.3333, 0.6667, 0.4017], ["N", 0.3333, 0.1667, 0.4017], ["N", 0.5, 0.5, 0.4017], ["N", 0.6667, 0.8333, 0.4017], ["N", 0.5, 0.0, 0.4017], ["N", 0.6667, 0.3333, 0.4017], ["N", 0.8333, 0.6667, 0.4017], ["N", 0.8333, 0.1667, 0.4017], ["Ga", 0.0, 0.5, 0.3617], ["Ga", 0.1667, 0.8333, 0.3617], ["Ga", 0.0, 0.0, 0.3617], ["Ga", 0.1667, 0.3333, 0.3617], ["Ga", 0.3333, 0.6667, 0.3617], ["Ga", 0.3333, 0.1667, 0.3617], ["Ga", 0.5, 0.5, 0.3617], ["Ga", 0.6667, 0.8333, 0.3617], ["Ga", 0.5, 0.0, 0.3617], ["Ga", 0.6667, 0.3333, 0.3617], ["Ga", 0.8333, 0.6667, 0.3617], ["Ga", 0.8333, 0.1667, 0.3617], ["N", 0.1667, 0.6667, 0.3486], ["N", 0.3333, 1.0, 0.3486], ["N", 0.1667, 0.1667, 0.3486], ["N", 0.3333, 0.5, 0.3486], ["N", 0.5, 0.8333, 0.3486], ["N", 0.5, 0.3333, 0.3486], ["N", 0.6667, 0.6667, 0.3486], ["N", 0.8333, 1.0, 0.3486], ["N", 0.6667, 0.1667, 0.3486], ["N", 0.8333, 0.5, 0.3486], ["N", 0.0, 0.8333, 0.3486], ["N", 1.0, 0.3333, 0.3486], ["H", 0.3333, 1.0, 0.3277], ["H", 0.1667, 0.1667, 0.3277], ["H", 0.3333, 0.5, 0.3277], ["H", 0.5, 0.8333, 0.3277], ["H", 0.6667, 0.6667, 0.3277], ["H", 0.6667, 0.1667, 0.3277], ["H", 0.8333, 0.5, 0.3277], ["H", 0.0, 0.8333, 0.3277], ["H", 1.0, 0.3333, 0.3277], ["Ga", 0.0001, 0.5036, 0.9997], ["Ga", 0.1664, 0.834, 0.0001], ["Ga", 0.0015, 0.0005, 0.998], ["Ga", 0.1702, 0.3367, 0.9994], ["Ga", 0.3326, 0.6652, 0.0003], ["Ga", 0.3368, 0.1662, 0.9993], ["Ga", 0.5002, 0.503, 0.9977], ["Ga", 0.6668, 0.8307, 0.0022], ["Ga", 0.4988, 0.9986, 0.0012], ["Ga", 0.6645, 0.3358, 0.9971], ["Ga", 0.8317, 0.6696, 0.9986], ["Ga", 0.8334, 0.1662, 0.0076], ["N", 0.1664, 0.6679, 0.0133], ["N", 0.3332, 1.0, 0.0141], ["N", 0.1675, 0.1674, 0.0111], ["N", 0.3325, 0.5006, 0.0137], ["N", 0.4995, 0.8319, 0.0131], ["N", 0.4994, 0.3334, 0.0125], ["N", 0.6672, 0.6656, 0.014], ["N", 0.8366, 0.0009, 0.014], ["N", 0.6658, 0.1673, 0.013], ["N", 0.8337, 0.5028, 0.0117], ["N", 0.001, 0.8357, 0.0127], ["N", 0.0004, 0.3356, 0.0132], ["Ga", 0.1669, 0.6674, 0.053], ["Ga", 0.3326, 0.0001, 0.0533], ["Ga", 0.167, 0.1666, 0.0521], ["Ga", 0.3344, 0.5003, 0.0529], ["Ga", 0.4993, 0.8325, 0.0532], ["Ga", 0.4998, 0.3338, 0.0521], ["Ga", 0.6664, 0.6649, 0.0531], ["Ga", 0.8343, 0.9984, 0.054], ["Ga", 0.6645, 0.1674, 0.0535], ["Ga", 0.833, 0.5008, 0.0521], ["Ga", 0.9999, 0.8332, 0.0525], ["Ga", 0.0024, 0.336, 0.0537], ["N", 0.0, 0.5, 0.0663], ["N", 0.1667, 0.8333, 0.0663], ["N", 0.0, 0.0, 0.0663], ["N", 0.1667, 0.3333, 0.0663], ["N", 0.3333, 0.6667, 0.0663], ["N", 0.3333, 0.1667, 0.0663], ["N", 0.5, 0.5, 0.0663], ["N", 0.6667, 0.8333, 0.0663], ["N", 0.5, 0.0, 0.0663], ["N", 0.6667, 0.3333, 0.0663], ["N", 0.8333, 0.6667, 0.0663], ["N", 0.8333, 0.1667, 0.0663], ["Ga", 0.0, 0.5, 0.1063], ["Ga", 0.1667, 0.8333, 0.1063], ["Ga", 0.0, 0.0, 0.1063], ["Ga", 0.1667, 0.3333, 0.1063], ["Ga", 0.3333, 0.6667, 0.1063], ["Ga", 0.3333, 0.1667, 0.1063], ["Ga", 0.5, 0.5, 0.1063], ["Ga", 0.6667, 0.8333, 0.1063], ["Ga", 0.5, 0.0, 0.1063], ["Ga", 0.6667, 0.3333, 0.1063], ["Ga", 0.8333, 0.6667, 0.1063], ["Ga", 0.8333, 0.1667, 0.1063], ["N", 0.1667, 0.6667, 0.1194], ["N", 0.3333, 1.0, 0.1194], ["N", 0.1667, 0.1667, 0.1194], ["N", 0.3333, 0.5, 0.1194], ["N", 0.5, 0.8333, 0.1194], ["N", 0.5, 0.3333, 0.1194], ["N", 0.6667, 0.6667, 0.1194], ["N", 0.8333, 1.0, 0.1194], ["N", 0.6667, 0.1667, 0.1194], ["N", 0.8333, 0.5, 0.1194], ["N", 0.0, 0.8333, 0.1194], ["N", 1.0, 0.3333, 0.1194], ["Ga", 0.1667, 0.6667, 0.1595], ["Ga", 0.3333, 1.0, 0.1595], ["Ga", 0.1667, 0.1667, 0.1595], ["Ga", 0.3333, 0.5, 0.1595], ["Ga", 0.5, 0.8333, 0.1595], ["Ga", 0.5, 0.3333, 0.1595], ["Ga", 0.6667, 0.6667, 0.1595], ["Ga", 0.8333, 1.0, 0.1595], ["Ga", 0.6667, 0.1667, 0.1595], ["Ga", 0.8333, 0.5, 0.1595], ["Ga", 0.0, 0.8333, 0.1595], ["Ga", 1.0, 0.3333, 0.1595], ["N", 0.0, 0.5, 0.1726], ["N", 0.1667, 0.8333, 0.1726], ["N", 0.0, 0.0, 0.1726], ["N", 0.1667, 0.3333, 0.1726], ["N", 0.3333, 0.6667, 0.1726], ["N", 0.3333, 0.1667, 0.1726], ["N", 0.5, 0.5, 0.1726], ["N", 0.6667, 0.8333, 0.1726], ["N", 0.5, 0.0, 0.1726], ["N", 0.6667, 0.3333, 0.1726], ["N", 0.8333, 0.6667, 0.1726], ["N", 0.8333, 0.1667, 0.1726], ["Ga", 0.0, 0.5, 0.2126], ["Ga", 0.1667, 0.8333, 0.2126], ["Ga", 0.0, 0.0, 0.2126], ["Ga", 0.1667, 0.3333, 0.2126], ["Ga", 0.3333, 0.6667, 0.2126], ["Ga", 0.3333, 0.1667, 0.2126], ["Ga", 0.5, 0.5, 0.2126], ["Ga", 0.6667, 0.8333, 0.2126], ["Ga", 0.5, 0.0, 0.2126], ["Ga", 0.6667, 0.3333, 0.2126], ["Ga", 0.8333, 0.6667, 0.2126], ["Ga", 0.8333, 0.1667, 0.2126], ["N", 0.1667, 0.6667, 0.2257], ["N", 0.3333, 1.0, 0.2257], ["N", 0.1667, 0.1667, 0.2257], ["N", 0.3333, 0.5, 0.2257], ["N", 0.5, 0.8333, 0.2257], ["N", 0.5, 0.3333, 0.2257], ["N", 0.6667, 0.6667, 0.2257], ["N", 0.8333, 1.0, 0.2257], ["N", 0.6667, 0.1667, 0.2257], ["N", 0.8333, 0.5, 0.2257], ["N", 0.0, 0.8333, 0.2257], ["N", 1.0, 0.3333, 0.2257], ["H", 0.3333, 1.0, 0.2466], ["H", 0.1667, 0.1667, 0.2466], ["H", 0.3333, 0.5, 0.2466], ["H", 0.5, 0.8333, 0.2466], ["H", 0.6667, 0.6667, 0.2466], ["H", 0.6667, 0.1667, 0.2466], ["H", 0.8333, 0.5, 0.2466], ["H", 0.0, 0.8333, 0.2466], ["H", 1.0, 0.3333, 0.2466], ["Sr", 0.3833, 0.7332, 0.8509], ["O", 0.2359, 0.5276, 0.7049], ["O", 0.8599, 0.4643, 0.6541], ["Sr", 0.5611, 0.9753, 0.7824], ["Sr", 0.712, 0.7668, 0.8743], ["Sr", 0.5349, 0.636, 0.7352], ["Sr", 0.3296, 0.3246, 0.8502], ["O", 0.0168, 0.4881, 0.6108], ["O", 0.5817, 0.2869, 0.8467], ["O", 0.9066, 0.139, 0.7312], ["Sr", 0.8269, 0.3338, 0.9308], ["O", 0.1632, 0.5104, 0.9183], ["O", 0.1358, 0.1573, 0.6782], ["O", 0.335, 0.6734, 0.7498], ["Sr", 0.444, 0.9918, 0.6604], ["O", 0.473, 0.9816, 0.9638], ["O", 0.7597, 0.7629, 0.8249], ["Sr", 0.1719, 0.2136, 0.7282], ["O", 0.1897, 0.3621, 0.6118], ["O", 0.338, 0.9678, 0.9193], ["Si", 0.1993, 0.5391, 0.7378], ["Sr", 0.9434, 0.0264, 0.819], ["O", 0.0209, 0.9929, 0.6111], ["Si", 0.538, 0.2193, 0.8149], ["O", 0.7607, 0.2104, 0.8637], ["O", 0.5342, 0.0023, 0.6114], ["Si", 0.7594, 0.0787, 0.8814], ["Si", 0.8239, 0.8395, 0.951], ["O", 0.6917, 0.8462, 0.9653], ["O", 0.8005, 0.8431, 0.9189], ["Si", 0.2743, 0.4978, 0.8955], ["O", 0.1039, 0.934, 0.7076], ["Sr", 0.242, 0.0314, 0.7886], ["Si", 0.1349, 0.9168, 0.8596], ["O", 0.3224, 0.654, 0.6105], ["Si", 0.6784, 0.0078, 0.622], ["O", 0.5986, 0.9467, 0.8824], ["O", 0.3079, 0.6475, 0.9623], ["O", 0.4752, 0.1931, 0.6922], ["O", 0.0075, 0.0196, 0.766], ["O", 0.4983, 0.5819, 0.8387], ["Sr", 0.9007, 0.6521, 0.8222], ["Sr", 0.5244, 0.8273, 0.9312], ["O", 0.504, 0.7017, 0.685], ["O", 0.5146, 0.9918, 0.7086], ["O", 0.5763, 0.6013, 0.7857], ["O", 0.1474, 0.9514, 0.6546], ["Si", 0.87, 0.0311, 0.7568], ["O", 0.6657, 0.3265, 0.9609], ["O", 0.4492, 0.0494, 0.818], ["O", 0.817, 0.0868, 0.7827], ["O", 0.0681, 0.5757, 0.7397], ["O", 0.8377, 0.7068, 0.9617], ["Si", 0.3378, 0.9892, 0.9517], ["Si", 0.1705, 0.5049, 0.9518], ["O", 0.1348, 0.3914, 0.7525], ["Si", 0.1563, 0.9892, 0.622], ["O", 0.4949, 0.5111, 0.962], ["O", 0.1903, 0.8549, 0.9625], ["O", 0.8224, 0.6241, 0.6154], ["Si", 0.0456, 0.6316, 0.7714], ["Sr", 0.973, 0.3072, 0.6412], ["Sr", 0.0285, 0.0769, 0.9056], ["O", 0.0268, 0.5063, 0.9615], ["O", 0.856, 0.4785, 0.8573], ["Si", 0.3189, 0.515, 0.6215], ["O", 0.0697, 0.5531, 0.797], ["Sr", 0.1102, 0.7511, 0.9124], ["O", 0.8176, 0.1419, 0.6091], ["Si", 0.597, 0.6864, 0.8138], ["Si", 0.5148, 0.1323, 0.7202], ["O", 0.3026, 0.1352, 0.6148], ["Si", 0.7477, 0.4714, 0.6329], ["Sr", 0.3137, 0.4316, 0.7874], ["O", 0.1354, 0.2675, 0.8204], ["O", 0.1561, 0.3599, 0.9624], ["Sr", 0.7266, 0.9718, 0.7002], ["O", 0.6843, 0.0268, 0.6545], ["O", 0.4221, 0.6445, 0.8972], ["O", 0.6687, 0.2524, 0.7311], ["O", 0.5431, 0.8002, 0.8116], ["O", 0.3414, 0.1339, 0.9615], ["O", 0.4632, 0.5148, 0.6137], ["O", 0.0022, 0.8459, 0.8811], ["Sr", 0.6913, 0.7214, 0.6499], ["O", 0.8806, 0.5842, 0.7721], ["O", 0.7436, 0.88, 0.7459], ["Sr", 0.2604, 0.8423, 0.7242], ["O", 0.6583, 0.3285, 0.8971], ["O", 0.2054, 0.4948, 0.8659], ["O", 0.2966, 0.5093, 0.655], ["O", 0.1363, 0.7994, 0.7683], ["O", 0.4029, 0.0751, 0.7456], ["O", 0.8597, 0.033, 0.8656], ["Sr", 0.4861, 0.3519, 0.9325], ["Sr", 0.8746, 0.3131, 0.7615], ["O", 0.2326, 0.0823, 0.868], ["O", 0.6747, 0.268, 0.7959], ["Sr", 0.0125, 0.3815, 0.8358], ["O", 0.6728, 0.3391, 0.6124], ["O", 0.9689, 0.9844, 0.9604], ["O", 0.7123, 0.5879, 0.7221], ["O", 0.0821, 0.901, 0.8279], ["O", 0.4326, 0.2727, 0.8041], ["O", 0.6314, 0.4747, 0.6531], ["Sr", 0.4435, 0.0588, 0.8749], ["Si", 0.7204, 0.3379, 0.8668], ["O", 0.1715, 0.8604, 0.6091], ["Sr", 0.7182, 0.425, 0.6956], ["Sr", 0.3767, 0.2986, 0.6578], ["Sr", 0.9075, 0.7809, 0.7406], ["O", 0.6745, 0.8637, 0.6119], ["O", 0.2245, 0.8351, 0.8654], ["Sr", 0.6051, 0.4108, 0.7634], ["Sr", 0.0838, 0.6723, 0.6414], ["Si", 0.3382, 0.6308, 0.68], ["O", 0.8268, 0.1373, 0.9112], ["Si", 0.0614, 0.9871, 0.6801], ["O", 0.3908, 0.3858, 0.745], ["O", 0.2822, 0.357, 0.9004], ["O", 0.284, 0.7393, 0.673], ["O", 0.8936, 0.9024, 0.6755]]}, "definitions": "The barrier for holes is the channel's valence edge less the insulator's, and that for electrons is the insulator's conduction edge less the channel's. By our own rule, the glass's valence edge passes over one filled level for every 20 anions, which in oxides usually puts it 0.2 to 0.7 eV under the highest, and with nitrogen can put it further. Its conduction edge passes over up to as many empty levels that are spread over fewer than ten atoms.", "run_times": ["r²SCAN and HSE06 on the channel's crystal (4 atoms): 11 s on 16 vCPUs (Intel Xeon).", "melt, quench and vibrations of the glass with PET-MAD, 6 runs (108 atoms): 1,565 to 3,192 s each on 4 vCPUs (AMD EPYC).", "r²SCAN relaxation of the glass in the DFT code, 6 runs (108 atoms): 127 to 496 s each on 16 vCPUs (AMD EPYC, Intel Xeon).", "levels of the glass in the DFT code, once with HSE06 and twice with dielectric-dependent PBE0, 6 runs (108 atoms): 203 to 370 s each on 16 vCPUs (AMD EPYC, Intel Xeon).", "melt and quench of the insulator on the channel with PET-MAD, 10 runs (290 atoms): 1,551 to 13,207 s each on 16 vCPUs (AMD EPYC).", "r²SCAN relaxation of the stack in the DFT code, 10 runs (380 atoms): 434 to 940 s each on 16 vCPUs (AMD EPYC, Intel Xeon)."]}